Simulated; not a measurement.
{"formula": "Rb2LiAuH4", "space_group": "Fddd", "property": "relaxed structure and formation energy", "method": {"name": "r²SCAN", "program": "dft", "known_error": "On compounds other than oxides and halides in our tests, it missed measured formation enthalpies by 0.06 eV per atom and volumes by 1.6% on average. Its competing phases and elements may have used any of our builds. Put on one zero, their energies agreed within 0.13 meV per atom in nine of ten, but about one magnetic run in fifty ended in another state."}, "notes": ["A learned potential took the relaxation's first steps, and DFT finished it. No distortion of lower symmetry was looked for, except any that an order of spins or orbitals brings, so the crystal may be unstable against one.", "The values with spin–orbit coupling rest on a further run, with no atom moved. All the others leave it out.", "The hull is built from a list of measured and predicted phases of these elements, in the same method. Most of those were relaxed by a learned potential and then loosely by DFT, which in a few left the potential's cell as it was.", "In our tests the cohesive energies of 22 transition metals missed by 0.4 eV per atom on average, and a compound carries its elements' errors in proportion.", "The formation energy leaves out zero-point energy, which matters with so much hydrogen.", "The formation energy is relative to bcc Rb, bcc Li, fcc Au and H₂ molecules.", "Our list of phases has no other structure of this formula, so none was compared.", "The gap in r²SCAN is typically 20 to 30% too narrow, by our tests."], "structure": {"origin_choice": 2, "cell": {"a": 4.93, "b": 11.876, "c": 21.165}, "sites": [["Rb", "16g", 0.125, 0.125, 0.2966], ["Li", "8a", 0.125, 0.125, 0.125], ["Au", "8b", 0.125, 0.125, 0.625], ["H", "32h", 0.1034, 0.2889, 0.8312]], "relaxed_in": "r²SCAN", "before_relaxation": {"source": "a calculated one from the Alexandria database", "space_group": "Fddd", "origin_choice": 2, "cell": {"a": 4.962, "b": 11.925, "c": 21.136}, "sites": [["Rb", "16g", 0.125, 0.125, 0.2969], ["Li", "8a", 0.125, 0.125, 0.125], ["Au", "8b", 0.125, 0.125, 0.625], ["H", "32h", 0.1069, 0.2885, 0.8309]]}}, "values": {"formation_energy_eV_per_atom": -0.291, "energy_above_hull_meV_per_atom": 45, "cohesive_energy_eV_per_atom": 2.27, "band_gap_eV": 2.55, "gap_is_direct": true, "least_direct_gap_eV": 2.55, "density_g_per_cm3": 4.06, "volume_Å3_per_atom": 19.36, "magnetic_order": "none", "formation_energy_with_spin_orbit_eV_per_atom": -0.299, "band_gap_with_spin_orbit_eV": 2.54, "least_direct_gap_with_spin_orbit_eV": 2.54, "dimensions_of_bonding": 3, "is_polar": false, "nearest_neighbours_Å": {"Au–H": 1.78, "Li–H": 1.92, "Rb–H": 3.14}, "neighbours": {"Rb": "8 H at 3.14 to 3.31 Å", "Li": "4 H at 1.92 Å [LiH₄ tetrahedron, angles 92 to 122°]", "Au": "4 H at 1.78 Å [AuH₄ tetrahedron, angles 102 to 117°]", "H": "1 Au at 1.78 Å, 1 Li at 1.92 Å and 4 Rb at 3.14 to 3.31 Å"}, "shortest_distances_of_other_pairs_Å": {"Li–Au": 2.47, "Rb–Li": 3.62, "Rb–Au": 3.62, "Rb–Rb": 3.77}, "lowest_mixture_of_other_formulas": [{"formula": "RbAuH2", "space_group": "I4/mcm", "share_of_atoms": 0.5, "formation_energy_eV_per_atom": -0.31, "structure_is_from": "our own calculations"}, {"formula": "LiH", "space_group": "Fm-3m", "share_of_atoms": 0.25, "formation_energy_eV_per_atom": -0.468, "structure_is_from": "the Materials Project"}, {"formula": "RbH", "space_group": "Fm-3m", "share_of_atoms": 0.25, "formation_energy_eV_per_atom": -0.257, "structure_is_from": "the Materials Project"}], "energy_above_that_mixture_meV_per_atom": 45}, "notes_on_the_results": {"notes": ["Through its 4 H, Li shares edges with 2 Au. Through its 4 H, Au shares edges with 2 Li. That count leaves out Rb.", "No moments survive from a start with parallel spins.", "The band gap is direct, at a point near k = (0.49, 0.01, 0). Here k is in the reciprocal axes of the conventional cell."]}, "run_times": {"relaxation_and_ground_state": ["The learned potential PET-MAD, first guess at the structure, which DFT may not use (16 atoms): 18 s on 4 vCPUs (Intel Xeon).", "r²SCAN single point, 3 runs (16 atoms): from 10 s (20 k-points) to 31 s (160 k-points) on 4 vCPUs (Intel Xeon), summing to 70 s.", "r²SCAN relaxation (16 atoms, 48 k-points, 6 steps): 9 s on 16 vCPUs (Intel Xeon).", "r²SCAN single point with band energies, 2 runs (16 atoms, 48 k-points): 6 s (bands at 42 k-points) and 9 s (bands at 45 k-points) on 16 vCPUs (Intel Xeon).", "r²SCAN single point with band energies (16 atoms, 48 k-points, bands at 13 k-points): 18 s on 4 vCPUs (Intel Xeon).", "r²SCAN+SOC single point with band energies (16 atoms, 20 k-points, bands at 9 k-points): 10 s on 16 vCPUs (Intel Xeon).", "Together these used 16 vCPU-minutes."]}}